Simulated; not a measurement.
{"formula": "Zn(NH3)CO3", "space_group": "Pna2_1", "property": "band gap under pressure", "method": {"name": "r²SCAN+rVV10, from cells of slightly less and more volume with the shape and atoms relaxed, at 0 K", "program": "dft", "known_error": "In our tests of r²SCAN on nine mostly stiff crystals without moments, the gap's dE/d ln V was on average 1.0 eV from the measured one and its dE/dP 7 meV per GPa, though a soft crystal's error per GPa can be many times that."}, "notes": ["The remaining notes are on the crystal's structure and ground state.", "The gap in r²SCAN+rVV10 is typically 20 to 30% too narrow, by our tests."], "caution": "The crystal's structure or ground state is in some doubt; see the notes after the results.", "values": {"gap_slope_with_pressure_meV_per_GPa": 64.8, "gap_slope_with_log_volume_eV": -1.47, "least_direct_gap_slope_with_log_volume_eV": -1.47, "hydrostatic_bulk_modulus_GPa": 22.7}, "structure": {"cell": {"a": 9.197, "b": 7.543, "c": 5.256}, "sites": [["Zn", "4a", 0.1425, 0.1826, 0], ["C", "4a", 0.122, 0.8617, 0.2579], ["O", "4a", -0.0148, 0.8935, 0.2242], ["O", "4a", 0.1606, 0.7189, 0.3733], ["O", "4a", 0.2181, 0.9688, 0.1746], ["N", "4a", 0.0606, 0.3456, 0.2606], ["H", "4a", 0.0447, 0.6303, 0.7114], ["H", "4a", 0.0611, 0.2818, 0.4321], ["H", "4a", 0.1099, 0.4656, 0.2863]], "relaxed_in": "r²SCAN+rVV10", "starting_structure": "a calculated one from the Materials Project"}, "ground_state": {"method": "r²SCAN+rVV10", "program": "dft", "energy_above_hull_meV_per_atom": 3, "band_gap_eV": 4.32, "magnetic_order": "none"}, "notes_on_the_results": {"notes": ["With 2% less and more volume (steps of 0.02 in ln V), and the shape and atoms relaxed, the pressure changes by +0.47 and −0.44 GPa, which is a bulk modulus of 22.7 GPa. Each 1% of volume changes a by 0.35%, b by −0.09% and c by 0.74%.", "The r²SCAN+rVV10 gap changes by +31 meV when squeezed and by −28 meV when stretched, so dE/d ln V is −1.47 eV and dE/dP is 64.8 meV per GPa.", "The gap stays direct, so the least direct gap has nearly the same slope.", "The remaining notes are on the crystal's structure and ground state.", "The crystal's relaxation moved far from the starting structure."]}, "run_times": {"this_property": ["r²SCAN+rVV10 relaxation in a fixed cell, 6 runs (36 atoms, 120 k-points): from 26 s (4 steps) to 57 s (8 steps) on 16 vCPUs, summing to 3.9 min.", "r²SCAN+rVV10 single point with band energies, 3 runs (36 atoms, 45 k-points): from 9 s (bands at 27 k-points) to 11 s (bands at 28 k-points) on 16 vCPUs (AMD EPYC), summing to 30 s.", "Together these used 70 vCPU-minutes."]}}